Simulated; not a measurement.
{"formula": "AgGaTe2", "space_group": "I-42d", "property": "the elastic constants, and the bulk, shear and Young's moduli, in a hybrid", "method": {"name": "small strains in a hybrid, starting from the crystal as relaxed in HSEsol", "program": "dft", "run_in": "HSEsol", "as_run": ["The DFT code strained the relaxed crystal in HSEsol. Its stresses are corrected for a coarse k-mesh by runs of r²SCAN."], "in_general": "The crystal is strained slightly along each independent direction, in the hybrid that relaxed it and its own magnetic order. Each cell's atoms are relaxed on a coarse k-mesh, and r²SCAN's change of stress on a fine one corrects for that, except in a magnetic or correlated insulator, or where a strain nearly closes r²SCAN's gap. The moduli are Hill's means at 0 K. The DFT code relaxes the crystal and each strained cell's atoms, and gives the stresses. Our own scripts combine them and fit the constants."}, "notes": ["The DFT code strained the relaxed crystal in HSEsol. Its stresses are corrected for a coarse k-mesh by runs of r²SCAN."], "values": {"bulk_modulus_in_GPa": 50, "shear_modulus_in_GPa": 20, "Young's_modulus_in_GPa": 52}, "structure": {"cell": {"a": 6.29, "c": 12.016}, "sites": [["Ag", "4a", 0, 0, 0], ["Ga", "4b", 0, 0, 0.5], ["Te", "8d", 0.2687, 0.25, 0.125]], "relaxed_in": "HSEsol", "starting_structure": "a measured one from the Crystallography Open Database"}, "notes_on_the_results": {"notes": ["Elastic constants in GPa (atoms relaxed under strains of about 1%, x along a and y in the plane of a and b): C₁₁ = 68.6, C₁₂ = 41.4, C₁₃ = 42.4, C₃₃ = 64.7, C₄₄ = 26.4, C₆₆ = 27.4.", "A polycrystal, by Hill's mean: bulk modulus 50.4 GPa, shear modulus 19.7 GPa, Young's modulus 52.4 GPa, Poisson's ratio 0.33.", "Held at the hybrid's lattice and not its own, and with its atoms relaxed, r²SCAN gives a bulk modulus of 54.2 GPa and a shear modulus of 17.5 GPa."]}, "run_times": {"this_calculation": ["r²SCAN relaxation in a fixed cell for the elastic constants, 5 runs (8 atoms, 245 k-points): from 23 s (3 steps) to 94 s (6 steps) on 16 vCPUs, summing to 4.2 min.", "HSEsol relaxation in a fixed cell for the elastic constants, 4 runs (8 atoms, 32 k-points): from 1.8 min (3 steps) to 6.5 min (4 steps) on 16 vCPUs (AMD EPYC), summing to 15 min.", "r²SCAN single point for the elastic constants, 8 runs (8 atoms): from 10 s (32 k-points) to 60 s (245 k-points) on 4 vCPUs, summing to 3.1 min.", "Together these used 5.2 vCPU-hours."]}}